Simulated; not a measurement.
{"formula": "CrFe14Ir", "space_group": "Cmmm", "property": "magnetic ground state among collinear orders", "method": {"name": "r²SCAN", "program": "dft", "known_error": "On metals of V to Ni other than oxides and halides in our tests, it told rightly whether a magnet has a net moment or is an antiferromagnet in 82 of 96, made strong magnets' net moments 14% too large on average, and gave moments to 13 of 22 that have no magnetic order. Its competing phases and elements may have used any of our builds. Put on one zero, their energies agreed within 0.13 meV per atom in nine of ten, but about one magnetic run in fifty ended in another state."}, "notes": ["The moments are spins alone, and a site's is that within a sphere whose radius is about 0.4 of its atom's shortest bond.", "A label such as Fe1 counts that element's sites, in the structure's order.", "The values with spin–orbit coupling rest on a further run, with no atom moved and the spins started along c. All the others leave it out.", "Moments that are too large can reverse the polarisation's sign, as they do in iron.", "r²SCAN puts the magnetic metals Cr, Fe and Co too low in energy beside many of their compounds, so one that has been made can seem unstable, most of all where that element is among its competing phases.", "In our tests r²SCAN made most magnetic metals' net moments too large, a few by over half. A weak moment can be several times too large, and even a large one may not be real.", "The magnetic orders were compared without spin–orbit coupling, which is strong on Ir, and can change which is lowest."], "caution": "Some of these results are doubtful; see the notes after them.", "values": {"magnetic_order": "ferrimagnetic", "kind_of_order_is_decided_in_this_method": true, "net_moment_μB_per_formula_unit": 34.89, "magnetisation_T": 2.11, "site_moments_μB": {"Cr": -2.8, "Fe1": 2.77, "Fe2": 2.74, "Fe3": 2.81, "Fe4": 2.84, "Fe5": 2.76, "Fe6": 2.82, "Ir": 0.7}, "spin_polarisation_at_fermi_level_percent": -19, "with_spin_orbit": {"sizes_of_spin_moments_μB": {"Cr": 2.78, "Fe": 2.81, "Ir": 0.71}, "net_spin_moment_μB_per_formula_unit": 35.25}, "without_it_on_the_same_k_points": {"sizes_of_spin_moments_μB": {"Cr": 2.79, "Fe": 2.82, "Ir": 0.73}, "net_spin_moment_μB_per_formula_unit": 35.31}, "list_of_orders": [{"order": "the ground state's order (spins opposed in none of the Fe2–Fe6 pairs at 2.44 Å, none of the Fe1–Fe6 pairs at 2.44 Å, none of the Fe4–Fe5 pairs at 2.48 Å, none of the Fe3–Fe5 pairs at 2.50 Å and all of the Cr–Fe3 pairs at 2.51 Å)", "energy_meV_per_magnetic_atom": 0}, {"order": "spins opposed in none of the Fe2–Fe6 pairs at 2.44 Å, none of the Fe1–Fe6 pairs at 2.44 Å, none of the Fe4–Fe5 pairs at 2.48 Å, half of the Fe3–Fe5 pairs at 2.50 Å and half of the Cr–Fe3 pairs at 2.51 Å", "energy_meV_per_magnetic_atom": 69}, {"order": "spins opposed in none of the Fe2–Fe6 pairs at 2.44 Å, all of the Fe1–Fe6 pairs at 2.44 Å, none of the Fe4–Fe5 pairs at 2.48 Å, none of the Fe3–Fe5 pairs at 2.50 Å and all of the Cr–Fe3 pairs at 2.51 Å", "energy_meV_per_magnetic_atom": 115}, {"order": "spins opposed in all of the Fe2–Fe6 pairs at 2.44 Å, none of the Fe1–Fe6 pairs at 2.44 Å, all of the Fe4–Fe5 pairs at 2.48 Å, none of the Fe3–Fe5 pairs at 2.50 Å and all of the Cr–Fe3 pairs at 2.51 Å", "energy_meV_per_magnetic_atom": 209}]}, "structure": {"cell": {"a": 5.723, "b": 8.253, "c": 8.155}, "sites": [["Cr", "2a", 0, 0, 0], ["Fe", "2c", 0.5, 0, 0.5], ["Fe", "2d", 0, 0, 0.5], ["Fe", "4e", 0.25, 0.25, 0], ["Fe", "4f", 0.25, 0.25, 0.5], ["Fe", "8n", 0, 0.2498, 0.251], ["Fe", "8o", 0.2498, 0, 0.2574], ["Ir", "2b", 0.5, 0, 0]], "relaxed_in": "r²SCAN", "starting_structure": "a calculated one from the Alexandria database"}, "ground_state": {"method": "r²SCAN", "program": "dft", "energy_above_hull_meV_per_atom": 14}, "notes_on_the_results": {"notes": ["By their coarse meshes of k-points, the list's energies can be several meV off.", "The polarisation is averaged over about 0.1 eV, and is negative since it favours the minority spin.", "Spins are parallel out to 2.48 Å, and opposed in all of the Cr–Fe3 pairs at 2.51 Å and in none of the Fe1–Fe4 pairs at 2.51 Å.", "This is the lowest state found from 90 collinear starts. The list's distances and energies, per Cr or Fe atom, are from rougher runs with fewer k-points, on the structure relaxed from parallel spins. Some spins of a parallel start turned over by themselves, so there is no relaxed parallel state to compare with. The list leaves out further states, from +126 up."]}}